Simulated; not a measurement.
{"formula": "ScIrCuSi2", "space_group": "I-4m2", "property": "plasma frequency and Fermi velocity", "method": {"name": "r²SCAN", "program": "The DFT code and BoltzTraP2 26.3.1", "known_error": "In our tests on 28 metals, its plasma frequencies missed the measured ones by 13% in the median and were mostly too high, most of all in the magnets Fe and FeSn, at 1.7 and 2.6 times the measured."}, "notes": ["BoltzTraP2 interpolated the bands from 264 irreducible k-points. The sums over the Fermi surface are at 300 K, without spin–orbit coupling. The plasma frequency is Drude's, unscreened. All electrons are taken to have one mean free path λ, which isn't calculated. Correlations that make electrons heavier are left out."], "values": {"plasma_frequency_eV": 4.5, "rms_fermi_velocity_1e5_m_per_s": 4.49, "resistivity_times_mean_free_path_1e-16_ohm_m2": 12.0, "lowest_plasma_frequency_eV": 3.96, "highest_plasma_frequency_eV": 5.42, "resistivity_times_mean_free_path_along_best_axis_1e-16_ohm_m2": 8.29, "resistivity_times_mean_free_path_along_worst_axis_1e-16_ohm_m2": 15.6}, "structure": {"cell": {"a": 3.897, "c": 9.95}, "sites": [["Sc", "2a", 0, 0, 0], ["Ir", "2c", 0, 0.5, 0.25], ["Cu", "2d", 0, 0.5, 0.75], ["Si", "4e", 0, 0, 0.3848]], "relaxed_in": "r²SCAN", "starting_structure": "a calculated one from the Open Quantum Materials Database"}, "ground_state": {"method": "r²SCAN", "program": "dft", "energy_above_hull_meV_per_atom": 64, "magnetic_order": "none"}, "notes_on_the_results": {"notes": ["The plasma frequency is 3.96 eV in the ab plane and 5.42 along c, with a root mean square of 4.50. On their own k-mesh, these sums have 0.58 states per eV and atom at the Fermi level.", "The resistivity times λ is 15.6 × 10⁻¹⁶ Ω m² in the ab plane and 8.29 along c, with a harmonic mean of 12.0."]}, "run_times": {"this_property": ["r²SCAN single point with band energies, 3 runs (5 atoms, 576 k-points): from 11 s (bands at 100 k-points) to 18 s (bands at 320 k-points) on 4 vCPUs (AMD EPYC), summing to 47 s.", "BoltzTraP2, band interpolation and Boltzmann transport, 2 runs (5 atoms, 3 bands): 4 s (100 irreducible k-points) and 5 s (264 irreducible k-points) on 4 vCPUs (AMD EPYC).", "Together these used 3.7 vCPU-minutes."]}}